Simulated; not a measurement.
{"material": "amorphous Ge₄₃S₄₀Te₁₇", "nominal_atomic_percent": {"Ge": 43.0, "S": 40.0, "Te": 17.0}, "how_its_cells_were_made": "A learned potential (a NEP) cooled 6 melts of about 100 atoms (starting temperature 1200 K) at 0.7 K/ps, under 0.3 GPa, and another, PET-MAD, annealed them. VASP, in r²SCAN+rVV10 without spin, then relaxed each glass's atoms and volume at 0 K. The melts were cooled under a load, which was chosen to bring six trial glasses near their measured densities. So fast a quench leaves more disorder than a real glass has, and the composition may really crystallise or unmix.", "cell": "Number 1 of 6. One cell's values scatter about the glass's.", "atoms_in_the_cell": {"Ge": 43, "S": 40, "Te": 17}, "structure": {"method": "A learned potential's quench, last relaxed in r²SCAN+rVV10 by our DFT code.", "cubic_cell_side_angstrom": 14.037, "positions_angstrom": {"Ge": [[6.72, 4.22, 10.12], [4.98, 5.59, 5.25], [3.86, 11.04, 13.32], [1.69, 1.1, 5.48], [4.67, 7.3, 9.03], [8.27, 3.62, 7.19], [1.37, 7.4, 4.24], [1.48, 5.54, 12.67], [9.43, 11.7, 9.47], [8.1, 0.54, 0.55], [2.59, 0.63, 9.4], [2.95, 8.83, 0.05], [7.61, 10.89, 12.43], [4.05, 7.85, 1.96], [7.85, 11.67, 5.39], [12.27, 13.6, 0.26], [10.42, 10.25, 3.81], [13.46, 7.26, 10.18], [10.76, 13.54, 3.44], [5.81, 6.52, 12.72], [2.79, 1.08, 12.82], [11.89, 5.55, 5.41], [11.2, 5.24, 8.26], [8.25, 3.85, 4.72], [11.89, 7.98, 2.33], [7.81, 3.95, 13.33], [10.77, 10.56, 12.2], [13.29, 13.35, 7.83], [12.07, 2.19, 6.59], [10.95, 12.55, 7.54], [1.39, 9.9, 4.02], [4.02, 0.18, 5.29], [13.96, 7.45, 13.47], [7.56, 7.66, 6.61], [13.79, 13.71, 11.48], [2.31, 12.9, 13.89], [6.35, 4.64, 1.91], [0.98, 1.44, 2.01], [4.88, 3.31, 6.62], [1.53, 8.3, 7.47], [4.89, 10.26, 5.49], [6.07, 10.46, 10.53], [7.46, 1.42, 3.74]], "S": [[13.16, 4.86, 7.17], [7.81, 5.45, 8.39], [8.96, 9.34, 13.18], [11.73, 0.15, 12.02], [11.94, 6.87, 0.44], [8.03, 5.56, 11.8], [2.86, 8.58, 9.23], [3.75, 9.53, 3.46], [8.6, 4.63, 1.22], [5.14, 7.46, 6.79], [0.81, 2.54, 3.98], [6.42, 1.7, 1.71], [6.41, 8.28, 10.07], [7.32, 6.01, 4.74], [5.54, 4.24, 13.63], [4.55, 5.28, 9.86], [0.9, 5.66, 10.39], [8.45, 1.96, 12.72], [0.2, 12.31, 13.23], [9.08, 12.47, 11.68], [0.83, 8.99, 0.83], [10.33, 3.12, 8.15], [13.18, 6.62, 3.84], [9.88, 8.1, 3.32], [3.14, 7.3, 12.5], [13.46, 8.84, 11.75], [0.91, 1.58, 11.65], [1.55, 10.19, 6.31], [1.91, 6.48, 6.23], [0.13, 13.51, 5.75], [10.41, 6.62, 6.66], [4.81, 2.2, 4.61], [3.98, 11.07, 11.06], [7.04, 9.49, 4.84], [10.43, 9.81, 9.93], [13.05, 1.33, 8.63], [13.16, 1.65, 0.84], [8.96, 11.83, 3.16], [13.48, 8.4, 8.25], [9.61, 1.23, 2.41]], "Te": [[4.66, 1.24, 11.08], [6.48, 7.48, 1.35], [10.64, 10.18, 6.43], [11.1, 6.22, 10.56], [6.12, 11.92, 0.26], [6.95, 11.92, 8.54], [9.9, 0.33, 6.01], [10.8, 3.8, 3.91], [6.62, 1.71, 7.89], [2.34, 2.76, 7.5], [4.02, 13.12, 7.6], [12.48, 10.5, 2.28], [5.47, 12.53, 3.92], [2.92, 2.66, 0.8], [0.46, 11.98, 9.65], [2.55, 5.8, 2.57], [1.83, 13.03, 2.4]]}}, "density": {"method": "The volume that VASP's r²SCAN+rVV10 gave after the learned potential's quench.", "known_error": "It was about 4% under the measured density in 32 chalcogenide glasses and films.", "g_per_cm3": 3.95}, "thermal_conductivity": {"method": "Calculated by the harmonic theory of Allen and Feldman, in r²SCAN+rVV10 without spin, by our plane-wave PAW DFT code. That relaxed the cell's atoms again at its volume, to 0.003 eV/Å, and found its force constants by perturbation theory, at 300 eV and Γ. They were interpolated to 4×4×4 wavevectors, with the long-ranged forces of the Born charges. A mode's diffusivity sums its couplings to the others by the heat flux, and we gave that sum's delta function a Gaussian's standard deviation of 0.49 meV, which is four spacings of the lower half of the modes. The modes have Bose–Einstein statistics, and the structure is frozen at every temperature. Anharmonicity, the long free paths of sound waves, any electrons' heat and a film's interfaces are left out.", "known_error": "It usually reads low, and it failed its check on changes. For about 35 chalcogenide glasses and films at room temperature, it gave a median of about 0.75 of the measured value, and 0.6 to 1.15 for eight in ten. Most bulk selenides read about 0.7, as did Ge₂Sb₂Te₅, the best-measured film, while one laboratory's films and two Te-rich glasses mostly read high. It followed the changes among bulk Ge–Ga–Se glasses, but among like tellurides it did worse than assuming none. Other temperatures are unchecked, and many such glasses soften or crystallise below 600 K.", "at_300_k_w_per_m_k": 0.169, "along_x_y_and_z_at_300_k_w_per_m_k": [0.174, 0.14, 0.191], "by_temperature_w_per_m_k": {"100 K": 0.144, "150 K": 0.157, "200 K": 0.163, "250 K": 0.167, "300 K": 0.169, "400 K": 0.171, "500 K": 0.172, "600 K": 0.172}}, "dielectric_response": {"method": "Perturbation theory in r²SCAN+rVV10 by our DFT code, on one shifted k-point, with the ions' part from the harmonic modes at Γ. One soft mode can dominate that part in a cell.", "known_error": "These weren't checked against measurements, and defect levels in a quenched cell's gap can inflate them. In 99 chalcogenide cells the electronic constant was a median 6% above that of a method in VASP, and the static one 9%. In this cell, the program warned that the k-points may be too few for this response.", "electronic_dielectric_constant": 8.95, "static_dielectric_constant": 17.1, "mean_born_charges_e": {"Ge": 2.19, "S": -1.97, "Te": -0.9}}, "run_times": ["r²SCAN+rVV10 relaxation, perturbation theory with a field and Allen–Feldman sums in our DFT code (100 atoms): 817 s on 16 vCPUs (AMD EPYC)."]}